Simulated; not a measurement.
{"formula": "Rb2CaPaS4", "space_group": "P2/m", "property": "electric field gradients and quadrupole couplings", "method": {"name": "r²SCAN+rVV10", "program": "dft", "known_error": "In our tests on 74 crystals, none a known magnet or with a U, 83 quadrupole couplings lay typically 10% from the measured ones, but small ones can be far off, and in four salts with nearly degenerate d orbitals Fe's Mössbauer splittings were mostly 1.6 to 3 times too large."}, "notes": ["The gradients are for atoms at rest. Vzz is the tensor's principal value of largest size. A coupling is the size of eQVzz/h, for the isotope's tabulated quadrupole moment Q (Stone, IAEA, INDC(NDS)-0833, 2021). A site's number counts its element's sites in the structure's order.", "Spin–orbit coupling is left out, which can move the gradients at and beside Pa. In our tests it moved some heavy elements' by next to nothing, and Bi's in Bi₂Se₃ by over half.", "The gradients are those of the magnetic state, whose order, uneven filling of the orbitals or slight distortion can give a site a gradient or an asymmetry that the structure's symmetry forbids. Where it makes a site's atoms differ, the largest is given. An NQR line leaves out the hyperfine field of that order, which would split it.", "The remaining notes are on the crystal's structure and ground state.", "Few compounds of Pa have been made, so a missing competing phase is likelier than usual.", "A partly filled 5f shell has several states in r²SCAN, and a calculation can end in one that is up to 0.1 eV per atom above the lowest, with another gap and another ranking of the magnetic orders.", "r²SCAN puts the filled 5f levels of protactinium too high and the empty ones too low, so the real gap may be much wider than r²SCAN's.", "With spin–orbit coupling a gap in r²SCAN+rVV10 is usually too narrow, so it needn't be nearer the real one than the gap without.", "r²SCAN+rVV10 can choose the wrong magnetic order, or give one to a crystal that really has none."], "caution": "Some of these results are doubtful; see the notes after them.", "structure": {"cell": {"a": 7.124, "b": 4.167, "c": 7.953, "beta": 107.51}, "sites": [["Rb", "1a", 0, 0, 0], ["Rb", "1e", 0.5, 0.5, 0], ["Ca", "1f", 0, 0.5, 0.5], ["Pa", "1g", 0.5, 0, 0.5], ["S", "2m", 0.2456, 0, 0.6945], ["S", "2n", 0.2777, 0.5, 0.304]], "relaxed_in": "r²SCAN+rVV10", "starting_structure": "a calculated one from the Alexandria database"}, "values": {"sites": {"Rb1": {"Vzz_1e21_V_per_m2": -5.53, "asymmetry": 0.19, "Vzz_axis": "at 47° to its shortest bond (to S)", "isotope": "87Rb", "quadrupole_coupling_size_MHz": 17.9, "highest_NQR_line_MHz": 8.98}, "Rb2": {"Vzz_1e21_V_per_m2": -6.77, "asymmetry": 0.28, "Vzz_axis": "at 44° to its shortest bond (to S)", "isotope": "87Rb", "quadrupole_coupling_size_MHz": 21.8, "highest_NQR_line_MHz": 11.1}, "Ca": {"Vzz_1e21_V_per_m2": 1.26, "asymmetry": 0.0, "isotope": "43Ca", "quadrupole_coupling_size_MHz": 1.25, "highest_NQR_line_MHz": 0.267}, "Pa": {"Vzz_1e21_V_per_m2": null}, "S1": {"Vzz_1e21_V_per_m2": 0.61, "asymmetry": 0.6, "isotope": "33S", "quadrupole_coupling_size_MHz": 1.03, "highest_NQR_line_MHz": 0.543}, "S2": {"Vzz_1e21_V_per_m2": -0.95, "asymmetry": 0.05, "isotope": "33S", "quadrupole_coupling_size_MHz": 1.59, "highest_NQR_line_MHz": 0.796}}}, "ground_state": {"method": "r²SCAN+rVV10", "program": "dft", "energy_above_hull_meV_per_atom": 0, "magnetic_order": "antiferromagnetic"}, "notes_on_the_results": {"notes": ["In 10²¹ V/m², Vzz comes out as +19.4 (asymmetry 0.86) at Pa. That isn't given as a value, since the f shell may be partly filled, and this calculation can't be relied on for which of its orbitals are filled.", "Where the asymmetry is near 1, Vzz's sign and axis say little.", "The remaining notes are on the crystal's structure and ground state.", "The ground state's moments on protactinium are the spins alone, without the orbital moments that spin–orbit coupling brings. The real moments on protactinium, and their order, may be quite different, or they may vanish."]}, "run_times": {"this_property": ["r²SCAN+rVV10 single point with electric field gradients (16 atoms, 96 k-points, spin-polarised): 77 s on 16 vCPUs (Intel Xeon)."]}}